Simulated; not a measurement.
{"formula": "Ag2HfF7", "space_group": "C2/c", "property": "electronic permittivity and Born charges", "method": {"name": "HSE06 perturbation theory, with the ions held, on the structure from r²SCAN, in its magnetic order", "program": "dft", "known_error": "In our tests of HSE06 on 15 magnetic insulators, beside four in which it gave no value or didn't finish, the electronic permittivity was typically 6% from the measured one, and no crystal's mean error was much over 10%, except in two compounds of Eu, whose values were 20 and 51% too high, but no tested crystal had a moment on a 4d or 5d metal."}, "notes": ["The indices and the reflectance, at normal incidence, hold well below the gap and above the vibrations, and the polarisability is by Clausius and Mossotti's relation. A single permittivity is a mean over directions, and the single index and the reflectance follow from the mean electronic permittivity. The principal indices are listed lowest first, and the birefringence is their spread.", "Tensors have x along a and y in the plane of a and b, and a Born tensor is that of the atom at its site's listed position, with a row for each direction of the field. An element's sites are numbered in the structure's order.", "The structure's stability wasn't tested in HSE06.", "The values leave out spin–orbit coupling.", "The remaining notes are on the crystal's structure and ground state.", "r²SCAN can choose the wrong magnetic order, or give one to a crystal that really has none."], "caution": "Some of these results are doubtful; see the notes after them.", "values": {"electronic_permittivity": 5.41, "refractive_index": 2.33, "principal_refractive_indices": [1.656, 1.788, 3.209], "birefringence": 1.553, "reflectance_below_the_gap": 0.159, "electronic_polarisability_Å3_per_formula_unit": 16.9, "electronic_permittivity_tensor": [[10.2, 0, -0.61], [0, 3.2, 0], [-0.61, 0, 2.79]], "born_charges_e": [{"site": "Ag", "mean": 1.51, "tensor": [[0.88, -0.25, -0.03], [0.21, 2.06, 0.01], [-0.01, 0.05, 1.59]]}, {"site": "Hf", "mean": 5.05, "tensor": [[5.32, 0, -0.35], [0, 4.88, 0], [-0.24, 0, 4.97]]}, {"site": "F1", "mean": 0.69, "tensor": [[3.93, 0, -0.02], [0, -1.25, 0], [-0.33, 0, -0.62]]}, {"site": "F2", "mean": -1.33, "tensor": [[-1.2, -0.63, 0.67], [0.09, -1.08, 0.21], [0.33, 0.3, -1.7]]}, {"site": "F3", "mean": -1.1, "tensor": [[-0.45, -1.11, -0.01], [0.41, -1.59, 0.35], [-0.12, 0.49, -1.26]]}, {"site": "F4", "mean": -1.95, "tensor": [[-3.86, -1.6, -0.44], [0.08, -1.21, -0.03], [0.08, 0.1, -0.8]]}]}, "structure": {"cell": {"a": 11.885, "b": 6.285, "c": 7.378, "beta": 120.18}, "sites": [["Ag", "8f", 0.1643, -0.0049, 0.2274], ["Hf", "4e", 0, 0.5054, 0.25], ["F", "4e", 0, 0.884, 0.25], ["F", "8f", 0.0753, 0.3588, 0.054], ["F", "8f", 0.1214, 0.2628, 0.4203], ["F", "8f", 0.1837, 0.3696, 0.8267]], "relaxed_in": "r²SCAN", "starting_structure": "a calculated one from the Alexandria database"}, "ground_state": {"method": "r²SCAN", "program": "dft", "energy_above_hull_meV_per_atom": 18, "magnetic_order": "ferromagnetic", "kind_of_order_is_decided_in_this_method": false}, "notes_on_the_results": {"notes": ["For one entry of the Born tensor of the site F1, r²SCAN gives 1.62 e and HSE06 gives 3.93 e. So large a difference is rare in our runs, and either calculation's Born charges may be far off, as may any figure that rests on them.", "Where the gap without exact exchange is narrow or closed, as it is here, HSE06's electronic permittivity can be far off.", "The remaining notes are on the crystal's structure and ground state.", "The crystal's relaxation moved far from the starting structure.", "The magnetic order is undecided, since the lowest states are too close to rank with confidence.", "The gap depends on the order: in r²SCAN and on the same k-points, another state, with opposed spins and no net moment, has a gap that is 0.12 eV wider.", "Without a U, the gap in r²SCAN of a compound with moments on an open d shell can be several times too narrow."]}, "run_times": {"this_property": ["HSE06 single point (20 atoms, 36 k-points, spin-polarised): 43 s on 16 vCPUs (AMD EPYC).", "HSE06 DFPT permittivity and Born charges with their ground state (20 atoms, 36 k-points, further k-points of its own for the field's response, spin-polarised): 12 min on 32 vCPUs (AMD EPYC).", "Together these used 6.8 vCPU-hours."]}}